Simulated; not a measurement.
{"series": "dmap* → CH3N(CH3)CH2C(CH3)O* + H* (dmap is 1-dimethylamino-2-propoxide, C5H12NO) on NiAl(110)", "what_changes": "the layer that covers the face", "about": "These values are gathered from the members' own records, and the series may have further members that aren't given here. A pair of members is compared in the methods that have both. The methods disagree on it if two put it in opposite orders, each by more than any stated margin, and it's otherwise too close to tell if one is within that margin. Signs are counted likewise. A percentage is null where the mean size is within the margin. Agreement between methods doesn't show that they're right.", "quantities": [{"quantity": "the top above the reactants, in eV", "methods_and_checks": ["Plane-wave PAW DFT. rev-vdW-DF2 made the structures and vibrations, from starts that learned potentials proposed, and r²SCAN+rVV10, optB88-vdW and RPBE are single points on those structures. optB88-vdW is close kin to rev-vdW-DF2, so their agreement shows little. RPBE has no dispersion, so it binds large fragments too weakly, to the slab and to each other. A star marks what is adsorbed. Energies are electronic, with no zero-point energy unless they say so. PET-MAD ran with D3 dispersion. A covered cell keeps its whole layer, and no barrier to getting through that is counted. Against 15 barriers of small molecules on Ru, Rh, Ir and NiAl, derived from measurements (three are those of functionals that match molecular beams, one of them RPBE), the mean absolute error was 0.41 eV (46% of the mean size) in rev-vdW-DF2, 0.50 (55%) in r²SCAN+rVV10, 0.35 (39%) in optB88-vdW and 0.16 (18%) in RPBE. On average rev-vdW-DF2 put the 7 from the gas 0.56 eV (77%) too low, the 5 splittings on the surface 0.29 eV (31%) too low and the 3 recombinations 0.28 eV (22%) too high. In rev-vdW-DF2, 29 differences between them of over 0.2 eV (0.87 on average) were 58% off, and 86% had the right sign. So rev-vdW-DF2 missed our pass mark (0.2 eV and 25%, with differences under 50% off and 85% right in sign). RPBE met it. Trends between faces are barely tested. No measured case had a halogen, a precursor or a large ligand, or was on Mo or a silicide. That check is of clean faces. Among spectators only two values were checked, water's binding among O on Ru and CO's barrier to burning among O on Rh (with 0.44 of a layer, against the measured 0.5), and the mean absolute error was 0.18 eV (20% of the mean size) in rev-vdW-DF2, 0.33 (37%) in r²SCAN+rVV10, 0.18 (21%) in optB88-vdW and 0.27 (30%) in RPBE. These are too few for a pass."], "members": [{"member": "none", "rev-vdW-DF2": 1.2, "r²SCAN+rVV10": 1.2, "optB88-vdW": 1.3, "RPBE": 1.3}, {"member": "dmap*, 4 in the cell, or 2.4 a nm² (dmap is 1-dimethylamino-2-propoxide, C5H12NO)", "note": "Its own record lists doubts. ", "rev-vdW-DF2": 1.0, "r²SCAN+rVV10": 1.09, "optB88-vdW": 1.09, "RPBE": 1.29}, {"member": "O*, 6 in the cell, or 6.4 a nm²", "note": "Its own record lists doubts.", "rev-vdW-DF2": 1.47, "r²SCAN+rVV10": 1.6, "optB88-vdW": 1.44, "RPBE": 1.26}], "agreement": {"margin": 0.05, "all methods but RPBE": {"on_each_member's_sign": {"agree": 3, "disagree": 0}, "on_each_pair's_order": {"agree": 3, "disagree": 0}}, "all methods": {"on_each_member's_sign": {"agree": 3, "disagree": 0}, "on_each_pair's_order": {"agree": 0, "disagree": 0, "too_close_to_tell": 3}}, "r²SCAN+rVV10 against rev-vdW-DF2": {"on_each_member's_sign": {"agree": 3, "disagree": 0}, "on_each_pair's_order": {"agree": 3, "disagree": 0}, "mean_difference": 0.0733, "mean_absolute_difference_as_percent_of_the_mean_size": 6.0, "mean_absolute_difference_in_changes_between_members_as_percent_of_their_mean_size": 27.7}, "optB88-vdW against rev-vdW-DF2": {"on_each_member's_sign": {"agree": 3, "disagree": 0}, "on_each_pair's_order": {"agree": 3, "disagree": 0}, "mean_difference": 0.0533, "mean_absolute_difference_as_percent_of_the_mean_size": 6.0, "mean_absolute_difference_in_changes_between_members_as_percent_of_their_mean_size": 27.7}, "RPBE against rev-vdW-DF2": {"on_each_member's_sign": {"agree": 3, "disagree": 0}, "on_each_pair's_order": {"agree": 0, "disagree": 0, "too_close_to_tell": 3}, "mean_difference": 0.06, "mean_absolute_difference_as_percent_of_the_mean_size": 16.3, "mean_absolute_difference_in_changes_between_members_as_percent_of_their_mean_size": 106.4}}}]}